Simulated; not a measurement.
{"formula": "SrBiAuTe3", "space_group": "P2_1/m", "property": "Bader charges", "method": {"name": "r²SCAN+rVV10, with Bader's analysis of the density", "program": "our DFT code", "known_error": "In our tests on over 100 crystals, our DFT code's and VASP's mean charges of an element differed by 0.01 e in the median, and by about 0.3 e at most, in perchlorates, where our DFT code's match a calculation with all the electrons."}, "notes": ["Sites are numbered by element in the order of the structure's list, and are given only where an element's atoms differ by 0.05 e or more.", "A Bader charge is not an oxidation state: in a salt it's usually smaller, and in an alloy it also counts how the atoms share the space.", "Our own script averages the atoms' charges, and gives any maximum of the density on a bond between two like atoms of a non-metal or metalloid to those atoms.", "The values leave out spin–orbit coupling.", "The remaining notes are on the crystal's structure and ground state.", "The ground state's two gaps alone don't show whether spin–orbit coupling has inverted the bands.", "Without spin–orbit coupling, the gap in r²SCAN+rVV10 of a compound of Pb, Bi or Po can be far wider than the real one, as it is in PbTe and Bi₂Te₃.", "With spin–orbit coupling a gap in r²SCAN+rVV10 is usually too narrow, unless the bands are inverted, so it needn't be nearer the real one than the gap without."], "structure": {"cell": {"a": 8.918, "b": 4.442, "c": 9.868, "beta": 100.74}, "sites": [["Sr", "2e", 0.1698, 0.25, 0.2656], ["Bi", "2e", 0.6646, 0.25, 0.1517], ["Au", "2e", 0.0693, 0.25, 0.5791], ["Te", "2e", 0.0993, 0.25, 0.8761], ["Te", "2e", 0.5815, 0.25, 0.8338], ["Te", "2e", 0.7414, 0.25, 0.476]], "relaxed_in": "r²SCAN+rVV10", "starting_structure": "a calculated one from the Alexandria database"}, "values": {"mean_charges_e": {"Sr": 1.48, "Bi": 0.89, "Au": -0.33, "Te": -0.68}, "charges_of_unlike_sites_e": {"Te1": -0.76, "Te2": -0.82, "Te3": -0.47}, "mean_basin_volumes_Å3": {"Sr": 20.4, "Bi": 25.5, "Au": 23.8, "Te": 40.8}}, "ground_state": {"method": "r²SCAN+rVV10", "program": "our DFT code", "energy_above_hull_meV_per_atom": 73, "magnetic_order": "none"}, "run_times": {"this_property": ["Our DFT code, r²SCAN+rVV10 single point with Bader charges (12 atoms, 100 k-points): 15 s on 16 vCPUs (AMD EPYC)."]}}